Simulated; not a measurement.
{"material": "amorphous Si₅₉Al₂₂B₁₉ oxynitride with 49% N", "family": "silicate glasses and oxynitrides", "design": {"base": "Si", "second": "Al", "second_percent": 22, "third": "B", "third_percent": 19, "fourth": null, "fourth_percent": 0, "nitrogen": 49}, "nominal_atomic_percent": {"Al": 9.01, "B": 7.78, "N": 28.93, "O": 30.11, "Si": 24.16}, "method": "One cell of this glass, which learned potentials quenched from the melt and DFT then relaxed. One cell's values scatter about the glass's. Springs kept the hot anions from pairing. So fast a quench leaves more disorder than a real glass has, and the composition may really crystallise or unmix. VASP then calculated the cells in r²SCAN+rVV10 at one k-point, without spin. A cell counts as relaxed if no force is over 0.15 eV/Å. A learned potential proposes how the ions follow a strain or a field, and directions in which it slides are pinned. That can leave one cell's modulus a fifth too high. The moduli are Voigt's averages, an upper bound. Neighbours are counted within 1.32 times the cation's usual distance to its three nearest anions, and their means are over the cations. The mean bond length averages each kind of bond's median. The formation energy is from the elements' crystals and molecules, whose runs had their own cutoff and k-meshes, with no correction. The electrons' responses are plain r²SCAN's. The spectrum is of independent electrons on a finer mesh, with the empty bands raised by HSE06's shift. Tauc's line is fitted where α is 30,000 to 200,000 per cm, and no gap is given where it ends well below the cells' lowest transitions. The index is at 633 nm, from ε∞ in a finite field, with that spectrum's dispersion.", "check_against_measurements": {"summary": "Against measurements on dense films and bulk glasses of oxides and oxynitrides, this method's mean error, and its root-mean-square error in a change, were: density 1% low and 5% (45 cases); Young's modulus 18% low and 21% (29 cases); index 1% high and 3% (34 cases); dielectric constant κ 3% low and 37% (76 cases); Tauc gap 13% low and 23% (31 cases, and 1 with no value). Over amorphous materials of all sorts, they were 1% high and 2% for 50 bond lengths, and 1% high and 13% for 53 coordination numbers. No formation energy or thermal conductivity was compared.", "properties": {"density": {"bar": "met", "least_change_taken_as_resolved": "12%"}, "Young's modulus": {"bar": "missed, with an error in a change of 21% (23% among films), against a bar of 11% and 64% for predicting no change", "least_change_taken_as_resolved": "26%"}, "refractive index": {"bar": "missed, with an error in a change of 4.1% among films, against a bar of 3.5% and 19% for predicting no change", "least_change_taken_as_resolved": "7%"}, "dielectric constant κ": {"bar": "missed, with an error in a change of 37% (45% among films), against a bar of 15% and 90% for predicting no change", "least_change_taken_as_resolved": "57%"}, "Tauc gap": {"bar": "missed, with an error in a change of 23%, against a bar of 9% and 39% for predicting no change", "least_change_taken_as_resolved": "26%"}, "mean bond length": {"bar": "missed, with an error in a change of 2.7% among films, against a bar of 2% and 22% for predicting no change", "least_change_taken_as_resolved": "4%"}, "mean coordination number": {"bar": "missed, with an error in a change of 13% (15% among films), against a bar of 10% and 69% for predicting no change", "least_change_taken_as_resolved": "17%"}}}, "caution": "Some of these results are doubtful; see the notes after them.", "atoms_in_the_cell": {"Al": 9, "B": 8, "N": 29, "O": 30, "Si": 24}, "density_g_per_cm3": 2.61, "youngs_modulus_gpa": 150.907, "mean_coordination": 3.854, "mean_bond_length_angstrom": 1.686, "formation_energy_ev_per_atom": -1.955, "bulk_modulus_gpa": 102.999, "shear_modulus_gpa": 60.084, "failures": [], "structure_from_the_learned_potential": {"cubic_cell_side_angstrom": 10.654, "positions_angstrom": {"Al": [[7.603, 9.525, 10.171], [4.239, 6.724, 1.064], [1.993, 6.972, 5.749], [5.338, 3.835, 10.649], [2.999, 10.461, 4.423], [2.208, 6.563, 2.944], [1.346, 3.839, 4.341], [9.744, 7.335, 1.446], [3.935, 4.582, 5.249]], "B": [[4.156, 5.552, 9.088], [9.774, 1.095, 7.009], [9.553, 7.409, 5.479], [10.568, 5.523, 3.145], [0.317, 3.035, 6.622], [4.122, 4.026, 7.876], [1.343, 10.614, 6.66], [7.475, 7.257, 8.371]], "N": [[10.574, 10.587, 6.643], [4.205, 3.438, 3.852], [10.507, 2.22, 7.73], [8.872, 8.681, 5.319], [3.831, 4.007, 9.325], [7.605, 0.001, 3.917], [0.371, 6.619, 2.603], [10.281, 4.405, 3.791], [2.518, 9.108, 9.577], [10.391, 9.878, 3.721], [1.334, 2.601, 5.716], [3.976, 3.08, 0.963], [6.792, 7.055, 7.178], [1.12, 3.089, 10.42], [0.025, 1.21, 1.626], [8.422, 1.349, 6.524], [3.9, 6.732, 9.792], [2.31, 5.389, 4.778], [1.77, 3.359, 2.573], [6.224, 1.881, 5.523], [5.292, 7.584, 2.506], [3.713, 3.33, 6.767], [0.303, 7.653, 5.681], [6.946, 3.292, 9.983], [7.266, 4.161, 7.301], [4.816, 5.305, 7.851], [2.301, 0.648, 7.504], [9.256, 1.789, 10.134], [8.339, 8.244, 2.493]], "O": [[7.91, 8.393, 8.863], [1.823, 9.826, 5.605], [6.447, 9.941, 1.589], [0.244, 7.655, 0.11], [8.883, 6.203, 5.366], [1.149, 9.651, 1.334], [8.136, 3.651, 4.944], [8.608, 6.01, 0.984], [5.58, 5.184, 5.381], [6.521, 9.871, 6.413], [9.434, 4.223, 9.168], [0.665, 0.278, 9.697], [2.923, 7.741, 4.113], [6.945, 0.444, 9.811], [2.083, 0.532, 3.204], [3.432, 5.443, 2.127], [10.316, 4.242, 6.405], [7.516, 5.974, 9.266], [5.397, 1.3, 3.037], [3.687, 1.227, 5.256], [2.667, 7.622, 1.368], [4.461, 9.763, 3.921], [7.425, 1.652, 1.485], [4.767, 8.702, 7.927], [6.814, 7.867, 0.365], [5.826, 5.484, 0.629], [9.133, 9.876, 0.303], [5.176, 7.816, 5.364], [2.67, 7.32, 7.328], [3.105, 1.306, 9.853]], "Si": [[3.438, 3.775, 2.391], [10.294, 2.827, 9.299], [7.487, 2.829, 6.179], [3.446, 7.962, 8.605], [4.53, 8.176, 3.923], [1.63, 8.443, 0.357], [7.219, 0.423, 5.58], [2.196, 0.131, 9.158], [6.71, 8.367, 1.999], [7.586, 1.767, 10.497], [7.235, 6.254, 0.265], [6.751, 0.6, 2.534], [10.56, 9.326, 5.391], [10.121, 0.467, 0.122], [9.342, 4.681, 5.173], [2.751, 1.979, 6.462], [6.164, 5.482, 6.822], [7.836, 4.262, 8.893], [4.956, 2.046, 4.394], [2.904, 2.865, 10.279], [0.749, 10.6, 2.59], [0.877, 2.624, 1.412], [5.828, 8.441, 6.701], [8.733, 9.322, 3.751]]}}, "structure_relaxed_by_dft": {"cubic_cell_side_angstrom": 10.633, "positions_angstrom": {"Al": [[7.572, 9.511, 10.151], [4.219, 6.712, 1.066], [1.98, 6.964, 5.751], [5.325, 3.82, 0.008], [3.017, 10.411, 4.411], [2.197, 6.569, 2.949], [1.326, 3.852, 4.332], [9.722, 7.333, 1.416], [3.924, 4.587, 5.241]], "B": [[4.181, 5.545, 9.078], [9.756, 1.079, 7.011], [9.519, 7.393, 5.483], [10.524, 5.525, 3.101], [0.31, 3.038, 6.597], [4.142, 4.013, 7.865], [1.345, 10.595, 6.666], [7.486, 7.258, 8.349]], "N": [[10.556, 10.551, 6.659], [4.202, 3.445, 3.849], [10.473, 2.232, 7.709], [8.852, 8.674, 5.303], [3.822, 3.981, 9.306], [7.58, 10.632, 3.894], [0.36, 6.636, 2.599], [10.241, 4.399, 3.742], [2.512, 9.086, 9.56], [10.377, 9.868, 3.722], [1.328, 2.601, 5.695], [3.97, 3.075, 0.976], [6.814, 7.052, 7.151], [1.115, 3.081, 10.409], [0.029, 1.204, 1.63], [8.41, 1.334, 6.507], [3.9, 6.716, 9.785], [2.303, 5.399, 4.757], [1.763, 3.354, 2.58], [6.212, 1.871, 5.509], [5.278, 7.558, 2.51], [3.715, 3.331, 6.752], [0.293, 7.637, 5.702], [6.933, 3.296, 9.962], [7.286, 4.159, 7.279], [4.857, 5.285, 7.86], [2.308, 0.653, 7.495], [9.24, 1.784, 10.118], [8.321, 8.238, 2.478]], "O": [[7.923, 8.385, 8.853], [1.815, 9.825, 5.587], [6.417, 9.921, 1.576], [0.242, 7.6, 0.069], [8.844, 6.19, 5.34], [1.071, 9.611, 1.302], [8.106, 3.634, 4.908], [8.581, 6.0, 0.99], [5.571, 5.169, 5.375], [6.497, 9.852, 6.401], [9.428, 4.232, 9.173], [0.663, 0.279, 9.671], [2.904, 7.768, 4.108], [6.915, 0.449, 9.781], [2.136, 0.46, 3.142], [3.41, 5.443, 2.128], [10.291, 4.248, 6.36], [7.499, 5.967, 9.25], [5.365, 1.297, 3.023], [3.67, 1.228, 5.229], [2.655, 7.625, 1.369], [4.514, 9.742, 3.964], [7.4, 1.653, 1.476], [4.775, 8.678, 7.935], [6.788, 7.852, 0.359], [5.803, 5.47, 0.628], [9.103, 9.849, 0.298], [5.145, 7.77, 5.382], [2.688, 7.29, 7.317], [3.107, 1.288, 9.861]], "Si": [[3.426, 3.771, 2.396], [10.284, 2.826, 9.292], [7.479, 2.817, 6.161], [3.447, 7.94, 8.603], [4.527, 8.151, 3.932], [1.612, 8.412, 0.339], [7.206, 0.412, 5.562], [2.195, 0.13, 9.146], [6.689, 8.353, 1.999], [7.571, 1.769, 10.468], [7.21, 6.24, 0.262], [6.722, 0.603, 2.521], [10.547, 9.307, 5.391], [10.106, 0.454, 0.128], [9.31, 4.672, 5.129], [2.748, 1.983, 6.445], [6.184, 5.477, 6.804], [7.835, 4.262, 8.88], [4.941, 2.047, 4.384], [2.899, 2.85, 10.278], [0.754, 10.573, 2.575], [0.845, 2.639, 1.427], [5.822, 8.417, 6.697], [8.72, 9.311, 3.736]]}}, "notes_on_the_results": {"known_limit": "Over the 6 cells of amorphous Si₅₉Al₂₂B₁₉ oxynitride with 49% N, 4 of the 47 B atoms have only two neighbours. The learned potential's fast quench often leaves such atoms, so boron's coordination here, and the properties that depend on it, needn't be a real glass's."}, "run_times": ["melt and quench on the learned potential PET-MAD-S 1.6 (with VASP's single points, to correct its pressure), 5 runs (98 to 100 atoms): 6,607 to 6,892 s each on 4 vCPUs (AMD EPYC).", "r²SCAN+rVV10 relaxation in VASP, 6 runs (98 to 100 atoms): 217 to 472 s each on 16 vCPUs (AMD EPYC, Intel Xeon).", "r²SCAN response to a field in VASP, 4 runs (98 to 100 atoms): 472 to 958 s each on 16 vCPUs (AMD EPYC, Intel Xeon).", "r²SCAN+rVV10 force constants in VASP, 4 runs (98 to 100 atoms): 430 to 748 s each on 16 vCPUs (AMD EPYC).", "r²SCAN+rVV10 elastic constants in VASP, 6 runs (98 to 100 atoms): 584 to 2,668 s each on 16 vCPUs (AMD EPYC, Intel Xeon).", "HSE06 levels in VASP, 4 runs (98 to 100 atoms): 116 to 125 s each on 16 vCPUs (AMD EPYC).", "r²SCAN optical spectrum in VASP, 4 runs (98 to 100 atoms): 419 to 848 s each on 16 vCPUs (AMD EPYC, Intel Xeon).", "melt and quench on the learned potential PET-MAD-S 1.6 (100 atoms): 4,388 s on 4 vCPUs (Intel Xeon)."]}